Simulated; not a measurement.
{"formula": "AgCN", "space_group": "R3m", "property": "refractive index and optical absorption", "method": {"name": "r²SCAN+rVV10 by independent particles, moved to HSE06's gap, without excitons, local fields, phonons or spin–orbit coupling", "program": "dft", "known_error": "In our tests on 54 crystals with direct gaps over 1.2 eV, it missed the refractive index measured below the gap by 3% on average, while Abbe numbers were about a quarter too high, and absorption near the edge was often only half the measured."}, "notes": ["Local fields would lower the index and the absorption most for light polarised perpendicular to its chains.", "Coordinates of k are in the reciprocal axes of the conventional cell.", "The remaining notes are on the crystal's structure and ground state.", "The gap in r²SCAN+rVV10 is typically 20 to 30% too narrow, by our tests."], "caution": "Some of these results are doubtful; see the notes after them.", "structure": {"cell": {"a": 5.757, "c": 5.248}, "sites": [["Ag", "3a", 0, 0, 0], ["C", "3a", 0, 0, 0.3851], ["N", "3a", 0, 0, 0.6063]], "relaxed_in": "r²SCAN+rVV10", "starting_structure": "a calculated one from the Materials Project"}, "values": {"refractive_index_at_long_wavelengths": 1.91, "electronic_permittivity": 3.66, "refractive_index_at_589_nm": 1.96, "refractive_index_at_589_nm_by_polarisation": {"across c": 1.83, "along c": 2.2}, "birefringence_at_long_wavelengths": 0.361, "birefringence_at_589_nm": 0.377, "abbe_number": 28, "onset_of_direct_absorption_at_1_per_μm_eV": 4.67, "onset_above_band_gap_eV": 0.52, "onset_of_direct_absorption_at_10_per_μm_eV": 5.17, "direct_absorption_at_589_nm_per_μm": 0, "efficiency_of_an_ideal_solar_cell_0.5_μm_thick_by_direct_absorption_percent": 0.0}, "measured": ["Measured: refractive index 1.685 (at 589 nm, least principal value).", "Measured: refractive index 1.685 (at 589 nm, in the basal plane, 298 K).", "Measured: refractive index 1.94 (at 589 nm, along c, 298 K).", "Measured: refractive index 1.94 (trigonal, at 589 nm, along c).", "Measured: refractive index 1.685 (at 589 nm, in the basal plane).", "Measured: refractive index 1.93 (at 589 nm, along c).", "Measured: refractive index 1.685 (trigonal, at 589 nm, in the basal plane)."], "ground_state": {"method": "r²SCAN+rVV10", "program": "dft", "energy_above_hull_meV_per_atom": 507, "magnetic_order": "none"}, "notes_on_the_results": {"notes": ["Every transition is moved up by 1.07 eV, which makes the least direct gap 4.67 eV, as in HSE06. The band gap in HSE06 is 4.16 eV, and without phonons nothing is absorbed between the two.", "The transition across r²SCAN+rVV10's least direct gap, at the zone-boundary point k = (0, 1, 0.5), is allowed: its Kane energy 2|p|²/m is 3.14 eV, as a mean over polarisations (4.7 across c and 0.00 along c). That is summed over the 2 transitions within about 0.03 eV of the lowest.", "Some polarisation reaches 1 per μm at 4.67 eV, and at 5.42 eV all of them do, a spread of 0.75 eV. By axis, it is first reached at 4.67 eV across c and 5.42 eV along c.", "Up to 12 eV, the mean ε₂, smoothed, has peaks of 5.4 at 6.5 eV and 4.0 at 9.2 eV.", "Spin–orbit coupling, which is left out, narrows the band gap by 0.08 eV, and may move the onsets by as much.", "The onsets share the error of HSE06's gap. In our tests on crystals other than halides to which it gave 4 to 6 eV, HSE06 missed 14 measured band gaps by 0.4 eV on average, nearly always too narrow, and 28 edges of absorption by as much, either way."]}, "run_times": {"this_property": ["HSE06 single point with band energies (3 atoms, 5×5×5 k-mesh, bands at 4 k-points): 6 s on 16 vCPUs (Intel Xeon).", "r²SCAN+rVV10 single point with independent-particle optics, 2 runs (3 atoms, 325 k-points): 6 s (1 k-point for the optics, 7 empty bands) and 16 s (12 empty bands) on 4 vCPUs (AMD EPYC).", "Together these used 3.1 vCPU-minutes."]}}